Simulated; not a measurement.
{"formula": "MgSO4·4H2O", "space_group": "P2_1/c", "property": "relaxed structure and formation energy", "method": {"name": "r²SCAN+rVV10", "program": "dft", "known_error": "On molecular and organic crystals with hydrogen in our tests, none with a Hubbard U, it put 14 formation energies 0.1 eV per atom below their measured enthalpies, and made volumes 5% too small, on average. Its competing phases and elements may have used any of our builds. Put on one zero, their energies agreed within 0.13 meV per atom in nine of ten, but about one magnetic run in fifty ended in another state."}, "notes": ["The hull is built from a list of measured and predicted phases of these elements, in the same method. Most of those were relaxed by a learned potential and then loosely by DFT, which in a few left the potential's cell as it was.", "The formation energy leaves out zero-point energy, which matters with so much hydrogen.", "The cohesive energy is relative to free atoms, and not to free molecules.", "A label such as H1 counts that element's sites, in the structure's order.", "The formation energy is relative to hcp Mg, H₂ molecules, orthorhombic S₈ and O₂ molecules.", "Our list of phases has no other structure of this formula, so none was compared.", "In a crystal of molecules, the gap in r²SCAN+rVV10 was typically 35 to 45% narrower than by G₀W₀ in our tests."], "values": {"formation_energy_eV_per_atom": -1.455, "energy_above_hull_meV_per_atom": 1, "cohesive_energy_eV_per_atom": 4.03, "band_gap_eV": 6.1, "gap_is_direct": false, "least_direct_gap_eV": 6.14, "density_g_per_cm3": 2.1, "volume_Å3_per_atom": 8.46, "magnetic_order": "none", "dimensions_of_bonding": 0, "is_polar": false, "nearest_neighbours_Å": {"H–O": 0.97, "S–O": 1.47, "Mg–O": 2.03}, "neighbours": {"Mg": "6 O (1 at 2.03, 2 at 2.06 and 3 at 2.08 Å) [MgO₆ octahedron, angles 85 to 96°]", "H1, H2, H5, H7 and H8": "1 O at 0.97 to 0.98 Å, facing 1 O at 1.78 to 1.99 Å (O–H···O 140 to 174°)", "H3 and H4": "1 O at 0.98 Å, facing 1 O at 1.71 to 1.74 Å (O–H···O 169 to 174°)", "H6": "1 O at 0.97 Å, facing 1 O at 2.35 Å (O–H···O 126°)", "S": "4 O (1 at 1.47, 1 at 1.48 and 2 at 1.49 Å)", "O1, O2, O6 and O8": "2 H at 0.97 to 0.98 Å (107 to 108° apart) and 1 Mg at 2.03 to 2.08 Å", "O3 and O4": "1 S at 1.48 to 1.49 Å and 1 Mg at 2.08 Å", "O5 and O7": "1 S at 1.47 to 1.49 Å"}, "lowest_mixture_of_other_formulas": [{"formula": "MgSO4·7H2O", "space_group": "P2_12_12_1", "share_of_atoms": 0.75, "formation_energy_eV_per_atom": -1.328, "structure_is_from": "the Materials Project"}, {"formula": "MgSO4·H2O", "space_group": "C2/c", "share_of_atoms": 0.25, "formation_energy_eV_per_atom": -1.841, "structure_is_from": "the Materials Project"}], "energy_above_that_mixture_meV_per_atom": 1}, "measured": ["Measured at an unlisted temperature: a = 5.922 Å, b = 13.604 Å, c = 9.807 Å and β = 126.29° (Baur, Acta Crystallographica, 1964; COD 1100090). The relaxed volume is 4.4% smaller. In the measured cell, the relaxed fractional coordinates put every atom but H within 0.08 Å of its measured place, and every H within 0.14 Å. A measured place of H is often rough, above all where it was found with X-rays, which hardly see H and put it too near the atom that it is bonded to.", "Measured: density 2.0071 g/cm³ (leonhardtite, X-ray density).", "Measured: density 2.007 g/cm³ (starkeyite).", "Measured: density 2.0071 g/cm³ (leonhardtite, 298 K, X-ray diffraction).", "Measured: formation enthalpy -2499 kJ/mol for MgH8SO8 (powder, 298.15 K, solution calorimetry in water).", "Measured: formation enthalpy -596.7 kcal/mol for MgSO4(H2O)4, or -1.438 eV/atom (298 K).", "Measured: formation enthalpy -2499 kJ/mol for MgH8SO8, or -1.439 eV/atom (powder, 298.15 K, solution calorimetry in water).", "Measured: volume 8.84 Å³/atom (diffraction)."], "structure": {"cell": {"a": 5.794, "b": 13.444, "c": 9.681, "beta": 126.13}, "sites": [["Mg", "4e", 0.151, 0.1038, 0.2228], ["H", "4e", 0.0428, 0.7362, 0.7199], ["H", "4e", 0.1076, 0.0872, 0.483], ["H", "4e", 0.1359, 0.5223, 0.1701], ["H", "4e", 0.1418, 0.1911, 0.7247], ["H", "4e", 0.3362, 0.6839, 0.0401], ["H", "4e", 0.3803, 0.094, 0.0439], ["H", "4e", 0.3597, 0.5958, 0.942], ["H", "4e", 0.4698, 0.1914, 0.1529], ["S", "4e", 0.3714, 0.6076, 0.6738], ["O", "4e", -0.0067, 0.0783, 0.3594], ["O", "4e", 0.0373, 0.2494, 0.2174], ["O", "4e", 0.2399, 0.5471, 0.7391], ["O", "4e", 0.2572, 0.5757, 0.4981], ["O", "4e", 0.3132, 0.7135, 0.6795], ["O", "4e", 0.3172, 0.1424, 0.0891], ["O", "4e", 0.3135, 0.0907, 0.715], ["O", "4e", 0.4437, 0.6243, 0.055]], "relaxed_in": "r²SCAN+rVV10", "before_relaxation": {"source": "a measured one from the Crystallography Open Database", "space_group": "P2_1/c", "cell": {"a": 5.922, "b": 13.604, "c": 9.807, "beta": 126.29}, "sites": [["Mg", "4e", 0.1525, 0.103, 0.2216], ["H", "4e", 0.0414, 0.7355, 0.7247], ["H", "4e", 0.1071, 0.0851, 0.4797], ["H", "4e", 0.1334, 0.5232, 0.1754], ["H", "4e", 0.1478, 0.1938, 0.7249], ["H", "4e", 0.3458, 0.6855, 0.044], ["H", "4e", 0.3511, 0.0943, 0.033], ["H", "4e", 0.3674, 0.598, 0.9467], ["H", "4e", 0.4615, 0.1904, 0.1417], ["S", "4e", 0.3694, 0.607, 0.6737], ["O", "4e", 0.0006, 0.074, 0.3589], ["O", "4e", 0.047, 0.2482, 0.2222], ["O", "4e", 0.2473, 0.546, 0.7399], ["O", "4e", 0.2471, 0.5774, 0.4989], ["O", "4e", 0.3142, 0.7106, 0.6852], ["O", "4e", 0.3198, 0.1395, 0.0914], ["O", "4e", 0.3243, 0.0913, 0.7218], ["O", "4e", 0.4562, 0.6282, 0.0588]]}}, "notes_on_the_results": {"notes": ["DFT reaches this structure both by itself and after a learned potential has taken the relaxation's first steps. No distortion of lower symmetry was looked for, except any that an order of spins or orbitals brings, so the crystal may be unstable against one.", "Through its 6 O, Mg shares corners with 2 S. Through its 4 O, S shares corners with 2 Mg.", "The strongest bonds, judged by their lengths, form separate Mg₂H₁₆S₂O₁₆ groups, and the shortest contact between those is H–O at 1.71 Å. Between atoms other than H it is O–O at 2.69 Å.", "The relaxed crystal is itself among the listed phases, one from the Materials Project, and the Materials Project or the COD lists a sample in its space group.", "No moments survive from a start with parallel spins.", "The band gap is indirect, from a point near k = (0.1, 0, −0.53) to Γ. The least direct gap lies at Γ. Here k is in the reciprocal axes of the conventional cell."]}, "run_times": {"relaxation_and_ground_state": ["The learned potential PET-MAD, first guess at the structure, which DFT may not use (72 atoms): 24 s on 4 vCPUs (AMD EPYC).", "r²SCAN+rVV10 single point, 2 runs (72 atoms, 18 k-points, spin-polarised): 28 to 37 s each on 16 vCPUs (Intel Xeon).", "r²SCAN+rVV10 relaxation, 4 runs (72 atoms): from 9 s (12 k-points, 3 steps) to 66 s (18 k-points, 9 steps) on 16 vCPUs, summing to 2.2 min.", "r²SCAN+rVV10 single point with band energies, 2 runs (72 atoms, 16 k-points): 23 s (bands at 21 k-points) and 63 s (bands at 93 k-points) on 16 vCPUs (Intel Xeon).", "Together these used 77 vCPU-minutes."]}}